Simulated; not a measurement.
{"formula": "Ba2CuIr3O12", "space_group": "P-1", "property": "orbital make-up of the electronic states", "method": {"name": "r²SCAN+U (U = 3 eV on Cu), with Löwdin's projections of the states", "program": "our DFT code", "known_error": "In our tests on eleven compounds of Cr to Ni, VASP's U, which acts on other orbitals than our DFT code's, gave the d states 1 to 9 points more of the valence edge, in one made the lowest empty state another band's, and moved the d states' centre up by up to 0.4 eV and the anion's p down by up to 0.6 in the five where those were compared, while another choice of orbitals often changes a share by 10 to 60% of itself."}, "notes": ["Our DFT code projects the states on free atoms' orbitals, made orthogonal by Löwdin's method, and our own script averages over energy, so counts and shares are approximate.", "A shell's centre is the mean energy of the middle 80% of its filled states, over all its element's atoms, and its marks are the means around their 10% and 90% points. Its count includes its share of the bonds, so a formally empty shell has one too.", "What a shell has below the lowest energy that is counted, as in the 2s bands of N, O and F, is left out, so its count can be short.", "Energies are from the Fermi level, and states are counted down to −12 eV, or −17 for Ba 5p. A shell may have gaps between its marks, so its centre is a mean and needn't be a level. Weight in a distant band can pull a mark far out, and the centre too.", "The U lowers the filled states of the shell that it acts on and raises the empty ones, so these figures depend on its size.", "Densities of states are of both spins, and are converged to about 5%, except beside narrow peaks and in dips. Those at the Fermi level are averaged over about 0.1 eV, so beside a steep edge they take in its tail.", "The rest of the states lies in shells that aren't named, such as most elements' outer s, or in no orbital, as between the atoms. Most metals' empty p shells aren't projected on, so their neighbours' counts and shares take in part of that weight.", "The empty d shell of Ba is projected on for the shares, and not for the counts.", "The d shell of Ba is wide enough to take in part of the neighbours' states, so its weight at the Fermi level can be too high.", "These states are calculated without spin–orbit coupling, which would split Ba 5p and Ir 5d.", "The remaining notes are on the crystal's structure and ground state.", "The magnetic orders were compared without spin–orbit coupling, which is strong on Ir, and can change which is lowest.", "r²SCAN+U can choose the wrong magnetic order, or give one to a crystal that really has none."], "caution": "The crystal's structure or ground state is in some doubt; see the notes after the results.", "values": {"filled_shells": {"Ba 5p": {"electrons_per_atom": 5.9, "centre_eV": -11.54, "lower_mark_eV": -11.7, "upper_mark_eV": -10.4}, "Cu 3d": {"electrons_per_atom": 9.2, "centre_eV": -3.72, "lower_mark_eV": -5.7, "upper_mark_eV": -1.6}, "Ir 5d": {"electrons_per_atom": 6.2, "centre_eV": -4.79, "lower_mark_eV": -7.5, "upper_mark_eV": -0.6}, "O 2p": {"electrons_per_atom": 4.9, "centre_eV": -3.66, "lower_mark_eV": -7.0, "upper_mark_eV": -1.2}}, "states_at_the_fermi_level_per_eV_per_atom": 0.31, "mean_states_per_eV_per_atom_in_ranges_from_the_fermi_level": {"−1.5 to 0 eV": 0.49, "−0.3 to 0 eV": 0.42, "0 to 0.3 eV": 0.33, "0 to 1.5 eV": 0.36}, "shares_at_the_fermi_level_percent": {"O 2p": 50, "Ir 5d": 43, "Ba 5d": 2, "Cu 3d": 2, "the rest": 3}, "states_at_the_fermi_level_per_eV_per_atom_of_its_element": {"Ba 5d": 0.053, "Cu 3d": 0.1, "Ir 5d": 0.8, "O 2p": 0.23}}, "structure": {"cell": {"a": 6.316, "b": 6.898, "c": 6.983, "alpha": 61.76, "beta": 88.29, "gamma": 63.35}, "sites": [["Ba", "2i", 0.1253, 0.2713, 0.3365], ["Cu", "1a", 0, 0, 0], ["Ir", "1d", 0.5, 0, 0], ["Ir", "1e", 0.5, 0.5, 0], ["Ir", "1h", 0.5, 0.5, 0.5], ["O", "2i", 0.1606, 0.7025, 0.9951], ["O", "2i", 0.2015, 0.5394, 0.4773], ["O", "2i", 0.2083, 0.103, 0.8225], ["O", "2i", 0.3462, 0.3132, 0.9932], ["O", "2i", 0.3725, 0.8592, 0.2594], ["O", "2i", 0.4267, 0.6771, 0.6754]], "relaxed_in": "r²SCAN+U (U = 3 eV on Cu)", "starting_structure": "a calculated one from the Alexandria database"}, "ground_state": {"method": "r²SCAN+U", "program": "our DFT code", "energy_above_hull_meV_per_atom": 29, "magnetic_order": "ferrimagnetic"}, "notes_on_the_results": {"notes": ["Within 1.5 eV of the Fermi level the density of states, per eV and atom and averaged over about 0.1 eV, is highest (0.67) at −1.30 eV. Within 1.5 eV of the Fermi level it is lowest (0.18) at the upper end of that range.", "The remaining notes are on the crystal's structure and ground state.", "The crystal's relaxation moved far from the starting structure.", "The crystal's relaxation began in space group R-3m with 18 atoms in the primitive cell, and didn't keep that symmetry.", "Against the structure on which the magnetic orders were first compared, the lowest one's relaxation strains the crystal by up to 6.4% and shifts atoms by up to 0.84 Å.", "The crystal comes out as a metal with its U, which suits insulators: a U favours moments, and an order of charges or orbitals that would open a gap can be missed."]}, "run_times": {"this_property": ["Our DFT code, r²SCAN+U single point with density of states, 2 runs (18 atoms, 294 k-points, 1,716-point k-mesh for the density of states, spin-polarised): 7.2 min each on 16 vCPUs (AMD EPYC).", "Of these, the runs added for the analysis of the shells (methods run: r²SCAN+U) used 1.9 vCPU-hours.", "Of these, the runs added for the analysis of the Fermi level (methods run: r²SCAN+U) used 1.9 vCPU-hours.", "A calculation may also rest on runs that weren't added for it."]}}